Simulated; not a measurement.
{"material": "amorphous SiO₂/largely crystalline HfO₂ with an oxide layer of 75% Sr and 25% In", "family": "dipole layers between amorphous silica and largely crystalline hafnia", "design": {"dopant": "Sr", "codopant": "In", "share": 25}, "added_cations_1e14_per_cm2": {"In": 1.81, "Sr": 5.44}, "method": "Learned potentials made this structure. NEP89 quenched the two films, and PET-MAD relaxed them, and then, with every mass set to 25 u, melted the middle of the stack at 5000 K, held it at 3200 K for 4.5 ps, cooled it to 1400 K in 9 ps and then to 100 K, and relaxed it. r²SCAN at 500 eV (PAW, Γ point, dipole correction) then relaxed it for up to 12 steps, towards 0.12 eV/Å. Atoms tagged 0 stayed where the potentials put them, and those tagged 2 moved as one body. The undoped stacks' and crystalline oxides' values were calculated beforehand in the DFT code, with the same PAW files. A threshold shift is the vacuum step of a blank, which is the same stack with a layer of HfO₂, less this stack's.", "check_against_measurements": "This method missed its check: for six elements, differences between mean shifts were 0.32 V off, where 0.25 was allowed and predicting no change gives 0.44. That supports a large change's direction, and not its size. The other quantities are unchecked. No measured shift was compared for In. Measured with Sr alone, in other stacks: the most negative of five caps of unknown dose (Kirsch et al., Applied Physics Letters, 2008), whose shifts were 0.25 to 0.6 V in size (Sivasubramani et al., VLSI Symposium 2007).", "limits": "There is no silicon channel, gate metal or fixed charge, and the layer was put at the interface by hand. The potentials have no explicit long-range electrostatics. PET-MAD's energies favour large dipoles more than r²SCAN's do, so it probably exaggerates differences between layers. The slab's free faces can set its gap. The melt's height is fixed by an assumed volume for each oxide, which the added thickness mostly repeats.", "note": "This is one small glass. Its step scatters from glass to glass by 0.6 to 1.2 V, depending on the layer, so only the mean of many is a prediction. A state's shares are as the DFT code divides it among the atoms, and another division would give other shares.", "zero_of_the_shifts": "The blank only adds HfO₂ to HfO₂, which should shift nothing, yet its vacuum step lies 0.26 ± 0.05 V from that of the stack with no layer, for an unknown cause. So the zero of these shifts is unsure by about that much, and those from the blank were mostly more negative than the measured ones.", "threshold_shift_of_all_cells_V": {"mean": -1.067, "standard_error": 0.08, "cells": 127, "mean_from_the_stack_with_no_layer": -0.805}, "r2SCAN": {"vacuum_step_hafnia_less_silica_eV": 0.032, "slab_gap_eV": 4.061, "highest_filled_state_shares": {"O": 0.95, "Si": 0.0, "Hf": 0.05, "Sr": 0.0, "In": 0.0}, "lowest_empty_state_shares": {"O": 0.66, "Si": 0.16, "Hf": 0.05, "Sr": 0.07, "In": 0.06}, "threshold_shift_V": -1.735, "largest_force_left_eV_per_angstrom": 0.103, "dopants": {"In": {"effective_coordination_number": 5.25, "oxygen_bond_angstrom": 2.137, "share_of_its_oxygens_on_Si": 0.27, "share_of_its_oxygens_on_Hf": 0.73}, "Sr": {"effective_coordination_number": 5.15, "oxygen_bond_angstrom": 2.535, "share_of_its_oxygens_on_Si": 0.44, "share_of_its_oxygens_on_Hf": 0.6}}, "Si_O_Si_bridges": 44, "oxygens_on_one_Si": 8, "O_O_bonds": 0}, "structure_from_the_learned_potentials": {"cell_angstrom": [10.5, 10.5, 29.0], "elements": "O O O O O Si Si Si Si O Si Si O O O O O O O O Si Si O O Si Si O O O O Si O O Si Si O O Si O O Si Si Si Si O Si O O O O O O Si Si O O O Si O O O O O Si O O O O O Si O O Hf O Hf Hf Hf Hf O O O O O O O O O O O Hf O O O O O O O O O O O O O O Hf Hf Hf O O O O O Hf Hf Hf O O O O O Hf Hf Hf Hf Hf Hf O Hf O Hf Hf O O O O O Hf Hf O O Hf O O O O Sr O O In Sr O Sr O Sr O O O Sr O Sr In", "tags": "01101001111001001110010101100011110000111111101110000111000000000011100122111121112121122122212112121221121221212121121212212222112211112122211211111111111111111", "positions_angstrom": [[1.5, 6.109, 8.607], [0.822, 0.128, 11.386], [8.131, 6.777, 12.271], [9.453, 1.032, 5.28], [0.211, 7.13, 12.904], [4.208, 8.184, 6.285], [9.647, 2.476, 6.075], [8.024, 1.705, 13.481], [9.593, 7.305, 11.796], [3.898, 9.28, 10.68], [7.356, 4.162, 9.594], [3.072, 6.487, 8.473], [7.533, 4.379, 7.976], [9.998, 4.453, 12.632], [8.498, 3.562, 5.661], [2.8, 2.696, 7.599], [2.439, 1.519, 9.958], [0.53, 2.863, 10.822], [5.764, 7.569, 11.366], [9.347, 2.106, 7.638], [7.524, 4.675, 6.39], [9.661, 3.285, 11.616], [7.769, 8.031, 7.718], [2.084, 1.984, 12.669], [6.704, 9.218, 7.748], [0.276, 7.189, 8.964], [6.017, 5.273, 12.65], [3.265, 4.152, 5.515], [8.193, 6.123, 6.005], [9.105, 8.671, 5.478], [1.462, 1.604, 11.218], [4.394, 2.712, 11.919], [9.37, 0.373, 9.735], [5.812, 2.211, 11.35], [9.963, 10.041, 5.791], [0.976, 9.902, 5.272], [5.645, 8.907, 6.563], [2.952, 1.328, 8.464], [5.754, 0.641, 10.957], [3.657, 2.23, 14.659], [6.718, 6.276, 11.623], [4.161, 7.742, 11.192], [10.311, 9.757, 10.47], [3.429, 2.84, 13.218], [10.056, 6.566, 10.314], [2.338, 2.895, 6.042], [9.312, 1.94, 12.509], [3.532, 6.705, 10.04], [6.975, 5.621, 10.163], [3.351, 7.867, 7.638], [0.69, 3.065, 5.91], [9.98, 10.101, 7.413], [4.397, 5.188, 6.153], [4.977, 10.23, 9.886], [5.931, 9.161, 9.153], [3.103, 4.433, 13.424], [5.934, 4.643, 5.95], [2.359, 10.478, 5.887], [3.961, 5.355, 7.721], [3.424, 9.337, 5.465], [2.252, 0.192, 7.519], [2.692, 1.472, 5.292], [4.458, 0.77, 8.727], [8.807, 7.499, 6.612], [10.143, 7.243, 7.475], [4.354, 6.725, 5.538], [0.63, 8.712, 9.481], [8.666, 3.623, 10.379], [6.209, 3.081, 10.028], [9.003, 0.622, 8.195], [7.481, 0.161, 7.765], [9.346, 8.87, 11.39], [3.943, 4.969, 23.299], [5.093, 3.218, 23.724], [7.508, 8.459, 19.518], [4.437, 10.261, 17.076], [0.433, 3.224, 18.199], [2.834, 8.393, 19.427], [10.343, 3.227, 23.728], [3.868, 10.169, 19.144], [4.152, 3.216, 19.904], [3.608, 6.283, 15.705], [2.651, 3.225, 23.675], [1.492, 6.671, 20.054], [5.413, 4.969, 21.91], [1.23, 8.406, 18.081], [9.698, 1.871, 18.997], [5.412, 8.471, 21.908], [10.339, 10.226, 23.723], [0.162, 6.56, 18.284], [7.897, 10.225, 23.674], [7.939, 8.474, 21.716], [5.414, 1.472, 21.905], [4.34, 1.756, 17.777], [2.648, 10.222, 23.671], [1.518, 10.284, 20.077], [9.582, 4.691, 18.592], [2.692, 1.477, 21.716], [7.134, 1.912, 17.821], [2.69, 8.476, 21.711], [6.966, 3.235, 20.031], [5.09, 10.221, 23.721], [5.088, 6.719, 23.723], [8.834, 9.932, 19.044], [5.178, 6.594, 17.257], [1.278, 10.227, 22.198], [2.943, 1.472, 19.531], [7.941, 4.973, 21.718], [10.339, 6.724, 23.724], [4.004, 6.73, 19.463], [7.896, 6.728, 23.674], [2.944, 10.155, 15.854], [6.532, 3.221, 22.198], [7.931, 1.27, 19.605], [1.281, 3.228, 22.2], [1.658, 1.484, 17.928], [6.66, 6.69, 20.176], [7.943, 1.477, 21.717], [3.964, 8.275, 17.481], [7.9, 3.225, 23.675], [5.553, 3.261, 18.437], [3.941, 8.47, 23.296], [9.191, 8.474, 23.302], [7.898, 5.212, 19.57], [6.527, 6.721, 22.199], [9.194, 4.974, 23.302], [2.647, 6.726, 23.667], [3.946, 1.471, 23.299], [6.696, 7.935, 17.802], [7.898, 0.964, 16.145], [6.529, 10.222, 22.198], [0.162, 8.476, 21.912], [1.579, 3.227, 19.987], [6.696, 4.992, 18.007], [6.168, 6.601, 15.465], [9.666, 0.093, 16.445], [9.195, 1.476, 23.303], [2.977, 5.017, 19.593], [0.164, 1.48, 21.912], [2.692, 4.971, 21.714], [1.276, 6.725, 22.195], [9.035, 7.048, 19.336], [6.314, 10.254, 16.29], [0.162, 4.975, 21.91], [0.445, 3.294, 16.188], [7.906, 8.222, 15.679], [8.122, 2.592, 14.886], [6.813, 2.294, 12.6], [4.674, 6.062, 13.956], [1.292, 1.187, 15.157], [4.254, 4.715, 17.826], [9.371, 4.787, 14.945], [1.621, 5.039, 18.032], [1.646, 5.52, 11.808], [7.945, 0.241, 14.146], [3.476, 7.283, 12.585], [10.106, 6.788, 16.391], [2.834, 4.065, 16.016], [6.609, 10.254, 20.096], [1.972, 7.983, 15.66], [0.228, 10.374, 18.365]]}, "structure_after_r2SCAN": {"cell_angstrom": [10.5, 10.5, 29.0], "elements": "O O O O O Si Si Si Si O Si Si O O O O O O O O Si Si O O Si Si O O O O Si O O Si Si O O Si O O Si Si Si Si O Si O O O O O O Si Si O O O Si O O O O O Si O O O O O Si O O Hf O Hf Hf Hf Hf O O O O O O O O O O O Hf O O O O O O O O O O O O O O Hf Hf Hf O O O O O Hf Hf Hf O O O O O Hf Hf Hf Hf Hf Hf O Hf O Hf Hf O O O O O Hf Hf O O Hf O O O O Sr O O In Sr O Sr O Sr O O O Sr O Sr In", "tags": "01101001111001001110010101100011110000111111101110000111000000000011100122111121112121122122212112121221121221212121121212212222112211112122211211111111111111111", "positions_angstrom": [[1.5, 6.109, 8.607], [0.718, 0.068, 11.465], [8.055, 6.748, 12.299], [9.453, 1.032, 5.28], [0.188, 7.17, 12.78], [4.208, 8.184, 6.285], [9.647, 2.476, 6.075], [7.722, 1.762, 13.238], [9.498, 7.272, 11.745], [3.882, 9.289, 10.661], [7.331, 4.142, 9.556], [3.072, 6.487, 8.473], [7.533, 4.379, 7.976], [9.83, 4.508, 12.472], [8.498, 3.562, 5.661], [2.8, 2.696, 7.599], [2.316, 1.39, 9.916], [0.515, 2.792, 10.903], [5.708, 7.55, 11.377], [9.347, 2.106, 7.638], [7.524, 4.675, 6.39], [9.582, 3.244, 11.56], [7.769, 8.031, 7.718], [2.142, 1.8, 12.681], [6.704, 9.218, 7.748], [0.255, 7.18, 8.961], [5.914, 5.209, 12.58], [3.265, 4.152, 5.515], [8.193, 6.123, 6.005], [9.105, 8.671, 5.478], [1.441, 1.508, 11.25], [4.249, 2.676, 11.578], [9.366, 0.372, 9.731], [5.714, 2.254, 11.091], [9.963, 10.041, 5.791], [0.976, 9.902, 5.272], [5.645, 8.907, 6.563], [2.952, 1.328, 8.464], [5.8, 0.648, 10.877], [4.121, 2.395, 14.41], [6.644, 6.237, 11.62], [4.11, 7.746, 11.17], [10.247, 9.722, 10.482], [3.488, 2.765, 13.024], [9.962, 6.54, 10.253], [2.338, 2.895, 6.042], [9.198, 1.944, 12.523], [3.557, 6.696, 10.003], [7.004, 5.594, 10.175], [3.351, 7.867, 7.638], [0.69, 3.065, 5.91], [9.98, 10.101, 7.413], [4.397, 5.188, 6.153], [4.976, 10.209, 9.871], [5.92, 9.131, 9.14], [2.916, 4.3, 13.126], [5.934, 4.643, 5.95], [2.359, 10.478, 5.887], [3.961, 5.355, 7.721], [3.424, 9.337, 5.465], [2.252, 0.192, 7.519], [2.692, 1.472, 5.292], [4.458, 0.77, 8.727], [8.807, 7.499, 6.612], [10.143, 7.243, 7.475], [4.354, 6.725, 5.538], [0.607, 8.691, 9.509], [8.628, 3.482, 10.266], [6.102, 3.1, 9.763], [9.003, 0.622, 8.195], [7.481, 0.161, 7.765], [9.213, 8.824, 11.312], [3.3, 4.905, 22.832], [4.45, 3.154, 23.257], [6.88, 8.4, 19.099], [3.727, 10.282, 16.544], [-0.21, 3.174, 17.722], [2.18, 8.386, 18.938], [9.7, 3.163, 23.261], [3.216, 10.146, 18.646], [3.507, 3.135, 19.497], [3.062, 6.131, 15.369], [2.008, 3.161, 23.207], [0.857, 6.616, 19.575], [4.77, 4.905, 21.443], [0.588, 8.361, 17.6], [9.01, 1.834, 18.478], [4.769, 8.406, 21.44], [9.696, 10.162, 23.256], [-0.458, 6.506, 17.821], [7.254, 10.161, 23.206], [7.296, 8.41, 21.249], [4.771, 1.408, 21.438], [3.602, 1.763, 17.298], [2.005, 10.158, 23.203], [0.879, 10.209, 19.612], [8.914, 4.643, 18.01], [2.049, 1.413, 21.248], [6.395, 1.78, 17.41], [2.047, 8.412, 21.244], [6.334, 3.166, 19.582], [4.447, 10.157, 23.253], [4.444, 6.655, 23.255], [8.219, 9.87, 18.667], [4.499, 6.566, 16.933], [0.635, 10.163, 21.73], [2.282, 1.425, 19.067], [7.298, 4.909, 21.251], [9.696, 6.659, 23.257], [3.356, 6.714, 18.95], [7.253, 6.664, 23.206], [2.241, 10.22, 15.307], [5.888, 3.157, 21.731], [7.281, 1.205, 19.173], [0.638, 3.164, 21.732], [0.97, 1.401, 17.466], [6.024, 6.611, 19.708], [7.3, 1.412, 21.25], [3.293, 8.291, 16.956], [7.257, 3.161, 23.208], [4.896, 3.191, 18.033], [3.298, 8.406, 22.829], [8.548, 8.41, 22.834], [7.272, 5.147, 19.103], [5.884, 6.657, 21.732], [8.551, 4.909, 22.835], [2.003, 6.662, 23.199], [3.303, 1.407, 22.832], [6.023, 7.93, 17.408], [7.152, 0.884, 15.751], [5.886, 10.158, 21.731], [-0.481, 8.412, 21.444], [0.922, 3.179, 19.502], [6.04, 4.908, 17.588], [5.679, 6.508, 15.217], [8.902, -0.027, 16.05], [8.552, 1.412, 22.835], [2.319, 4.969, 19.136], [-0.479, 1.416, 21.444], [2.049, 4.907, 21.246], [0.633, 6.661, 21.728], [8.401, 6.972, 18.861], [5.599, 10.158, 15.763], [-0.481, 4.911, 21.442], [-0.09, 3.223, 15.71], [7.33, 8.164, 15.358], [7.676, 2.566, 14.667], [6.772, 2.572, 12.239], [4.354, 5.874, 13.763], [0.324, 1.044, 14.73], [3.604, 4.658, 17.468], [8.764, 4.795, 14.686], [0.987, 4.974, 17.554], [1.521, 5.486, 11.638], [7.405, 0.274, 13.707], [3.311, 7.274, 12.478], [9.475, 6.794, 15.943], [2.359, 3.814, 15.647], [5.958, 10.193, 19.637], [1.445, 7.886, 15.112], [-0.427, 10.304, 17.92]]}, "run_times": ["melt and quench of 2 cells with the learned potential PET-MAD, 64 runs (161 atoms): 3,834 to 8,552 s each on 4 vCPUs (AMD EPYC).", "r²SCAN relaxation, 128 runs (161 atoms): 103 to 1,333 s each on 16 vCPUs (AMD EPYC, Intel Xeon).", "HSE06 single point, 4 runs (161 atoms): 414 to 574 s each on 16 vCPUs (AMD EPYC)."]}